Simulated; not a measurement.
{"formula": "K2Na2HgSb2", "space_group": "R-3m", "property": "Mössbauer parameters", "of": {"nucleus": "121Sb"}, "method": {"name": "r²SCAN+rVV10", "program": "dft", "known_error": "In our tests its isomer shifts missed 16 measured ones by 0.5 mm/s on average, and its quadrupole couplings missed 83 measured ones of various elements, three of them Sb's, by 10% in the median."}, "notes": ["The parameters are for atoms at rest. Velocities are for the γ ray of 37.13 keV. The coupling is eQVzz, for the ground level's tabulated quadrupole moment Q of −543 mb (Stone, IAEA, INDC(NDS)-0833, 2021).", "The isomer shift is against InSb, from the density at the nucleus by a straight line that is fitted to the measured shifts of 16 sites. In our tests that line put InSb itself at +0.47 mm/s, and not at zero. How well it ranks similar crystals hasn't been tested.", "Spin–orbit coupling is left out, which can move the gradients at and beside Hg and Sb. In our tests it moved some heavy elements' by next to nothing, and Bi's in Bi₂Se₃ by over half.", "The remaining notes are on the crystal's structure and ground state.", "Without spin–orbit coupling, a narrow gap in r²SCAN+rVV10 of a compound of Sb, Te, Hg or Tl can be too wide as well as too narrow.", "With spin–orbit coupling a gap in r²SCAN+rVV10 is usually too narrow, so it needn't be nearer the real one than the gap without."], "structure": {"cell": {"a": 5.597, "c": 30.179}, "sites": [["K", "6c", 0, 0, 0.2054], ["Na", "6c", 0, 0, 0.3936], ["Hg", "3a", 0, 0, 0], ["Sb", "6c", 0, 0, 0.0876]], "relaxed_in": "r²SCAN+rVV10", "starting_structure": "a calculated one from the Open Quantum Materials Database"}, "values": {"sites": {"Sb": {"isomer_shift_mm_per_s": 0.73, "quadrupole_coupling_mm_per_s": -9.98, "Vzz_1e21_V_per_m2": 22.8, "asymmetry": 0, "Vzz_axis": "along c (towards a neighbouring Hg)"}}}, "ground_state": {"method": "r²SCAN+rVV10", "program": "dft", "energy_above_hull_meV_per_atom": 66, "magnetic_order": "none"}, "notes_on_the_results": {"notes": ["By Löwdin's projections, Sb's valence shell holds 1.77 s and 4.62 p electrons, of which the p orbital along the axis of Vzz holds 1.34 electrons, and the two across it 1.64 each on average. These counts move charge from anions to cations, so they compare only between sites with like neighbours, and to about 0.03 electron. In our tests such counts followed large changes of a gradient, but not always those of about 10%. In a few test crystals an s electron was worth about −19 mm/s of shift, and a p electron +1."]}, "run_times": {"this_property": ["r²SCAN+rVV10 single point with electric field gradients (7 atoms, 196 k-points): 32 s on 4 vCPUs (Intel Xeon).", "r²SCAN+rVV10 single point (7 atoms, 196 k-points): 27 s on 4 vCPUs (Intel Xeon).", "Together these used 3.9 vCPU-minutes."]}}